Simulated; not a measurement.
{"formula": "Y2CoZn", "space_group": "P4/mmm", "property": "magnetic ground state among collinear orders", "method": {"name": "r²SCAN", "program": "dft", "known_error": "On metals of V to Ni other than oxides and halides in our tests, it told rightly whether a magnet has a net moment or is an antiferromagnet in 82 of 96, made strong magnets' net moments 14% too large on average, and gave moments to 13 of 22 that have no magnetic order. Its competing phases and elements may have used any of our builds. Put on one zero, their energies agreed within 0.13 meV per atom in nine of ten, but about one magnetic run in fifty ended in another state."}, "notes": ["The moments are spins alone, and a site's is that within a sphere whose radius is about 0.4 of its atom's shortest bond.", "Plain r²SCAN's moments in the antiferromagnetic metals that we tested were about right where the measured ones are large, but 1 to 2 μB too high where those are about 2 μB or less. Plain r²SCAN also gives moments, small or large, to many metals that have no magnetic order."], "caution": "Some of these results are doubtful; see the notes after them.", "values": {"magnetic_order": "antiferromagnetic", "kind_of_order_is_decided_in_this_method": true, "net_moment_μB_per_formula_unit": 0.0, "site_moments_μB": {"Y": [0.14, -0.14], "Co": [1.52, -1.52]}, "list_of_orders": [{"order": "the ground state's order (spins opposed in none of the Co–Co pairs at 3.47 Å, none at 4.91 Å and all at 7.04 Å)", "energy_meV_per_magnetic_atom": -12.5}, {"order": "spins opposed in none of the Co–Co pairs at 3.47 Å, none at 4.91 Å and half at 7.04 Å", "energy_meV_per_magnetic_atom": -5.9}, {"order": "parallel spins", "energy_meV_per_magnetic_atom": 0}, {"order": "spins opposed in half of the Co–Co pairs at 3.47 Å, all at 4.91 Å and all at 7.04 Å", "energy_meV_per_magnetic_atom": 93}, {"order": "spins opposed in all of the Co–Co pairs at 3.47 Å, none at 4.91 Å and none at 7.04 Å", "energy_meV_per_magnetic_atom": 173}]}, "structure": {"cell": {"a": 3.458, "c": 7.081}, "sites": [["Y", "2g", 0, 0, 0.2331], ["Co", "1c", 0.5, 0.5, 0], ["Zn", "1d", 0.5, 0.5, 0.5]], "relaxed_in": "r²SCAN", "starting_structure": "a calculated one from the Alexandria database"}, "ground_state": {"method": "r²SCAN", "program": "dft", "energy_above_hull_meV_per_atom": 0}, "notes_on_the_results": {"notes": ["By their coarse meshes of k-points, the list's energies can be several meV off.", "Spins are parallel out to 6.92 Å, and opposed in all of the Co–Co pairs at 7.08 Å and in none at 7.73 Å. The spins form alternating (001) layers, 7.1 Å apart.", "This is the lowest state found from nine collinear starts. The list's distances and energies, per Co, are from rougher runs with fewer k-points, on the structure relaxed from parallel spins. With the two compared states relaxed and with the full k-points, this state lies 16.7 meV per Co below parallel spins. The list leaves out further states, from +123 up."]}}